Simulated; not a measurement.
{"formula": "Ta2W2O11", "space_group": "R-3m", "property": "vacancy", "of": {"defect": "W vacancy", "charge": 0}, "method": {"name": "r²SCAN+rVV10 supercell, relaxed in a fixed cell", "program": "dft", "known_error": "In 25 pure metals the vacancy's energy was 0.3 eV from the measured one on average and up to 1.1 eV off, and five vacancies other than O's in compounds with a gap were 0.2 to 1.1 eV too low; no alloy or metallic compound was checked, and of magnetic compounds only two oxides, whose O vacancies were 0.3 and 0.9 eV too high."}, "notes": ["It is in a supercell of 60 atoms that repeats every 10.6 Å.", "In the compound the chemical potential of W is at most its element's, and wherever it is lower, the vacancy costs less by as much.", "Only the neutral defect was calculated, though in a crystal with a gap a charged one may cost less.", "The values leave out spin–orbit coupling.", "The remaining notes are on the crystal's structure and ground state.", "In a wide-gap oxide of Ti, V, Nb, Ta, Mo or W, the gap in r²SCAN+rVV10 is typically 0 to 15% below the measured edge of absorption, by our tests.", "With spin–orbit coupling a gap in r²SCAN+rVV10 is usually too narrow, so it needn't be nearer the real one than the gap without."], "caution": "Some of these results are doubtful; see the notes after them.", "structure": {"cell": {"a": 5.644, "c": 24.981}, "sites": [["Ta", "6c", 0, 0, 0.1271], ["W", "6c", 0, 0, 0.3843], ["O", "6c", 0, 0, 0.3153], ["O", "9d", 0.5, 0, 0.5], ["O", "18h", 0.1611, 0.8389, 0.0754]], "relaxed_in": "r²SCAN+rVV10", "starting_structure": "a calculated one from the Open Quantum Materials Database"}, "values": {"formation_energy_with_its_atom_put_in_its_element_eV": 12.6, "element_as": "bcc W (space group Im-3m)", "change_of_net_moment_muB": 0.0}, "ground_state": {"method": "r²SCAN+rVV10", "program": "dft", "energy_above_hull_meV_per_atom": 58, "magnetic_order": "none"}, "notes_on_the_results": {"notes": ["Those differ slightly, which adds to the error of any difference between the runs, and can by itself fail a check.", "With no atom moved, it would take 23.24 eV in a run without spin, and perhaps far less with spin.", "Relaxing moves the nearest atoms: 4 O by 0.03 to 0.33 Å inwards. That counts only the distance from the site, and the whole move is up to 2.58 Å. The distances that shorten by 0.4 Å or more, to under 3.6 Å, are 2 O–O from 2.90 to 1.27 Å, 1 O–Ta from 4.87 to 2.53 Å, 1 O–Ta from 4.54 to 3.10 Å, 1 O–Ta from 4.32 to 3.55 Å, 1 O–O from 2.88 to 2.15 Å, 1 O–O from 4.00 to 2.67 Å and 11 more, which may include new bonds.", "The crystal's gap in r²SCAN+rVV10 is 3.36 eV, and the vacancy leaves 2.0 electrons in it, about 0.3 eV above the valence band, and 2.0 empty states in it, about 1.2 eV above the valence band. Further filled levels lie up to about 0.2 eV above the valence band.", "Many real oxides, nitrides and halides trap a hole on one or two anions beside a cation's vacancy, and a functional without exact exchange tends to spread it. So such a vacancy's empty levels may lie much deeper in the gap, and nothing here shows that it is a shallow acceptor.", "One Ta lies 7.6 Å away, about as far as the supercell reaches, yet its bond to one O, which is 5.7 Å from the defect, goes from 1.91 to 1.78 Å. So the distortion may be that of the defect and its copies together, and a lone one's may differ. A learned potential (PET-OMat) finds the crystal itself ready to distort, which may be its own error, so DFT started from the undistorted crystal. There was no general search for other minima, and one may be lower. Five further starting structures for DFT had a new bond or two between the vacancy's anions, or one anion moved into the empty site. One of the second kind gave the lowest form. Also relaxed: the same site from a starting structure with an anion in the empty site, 0.16 eV higher (its largest move is O's 2.10 Å and its shortest new contact is O–O at 1.24 Å); the same site from a starting structure with bonded anions, 0.53 eV higher (its largest move is O's 1.58 Å, its shortest new contact is O–O at 1.21 Å and its highest filled level lies about 2.5 eV above the valence band); the same site from a starting structure with bonded anions, 1.05 eV higher (its largest move is O's 2.90 Å and its shortest new contact is O–O at 1.20 Å); the same site from the undistorted crystal, 1.83 eV higher."]}, "run_times": {"this_property": ["The learned potential PET-OMat, relaxations of a supercell with a vacancy (59 atoms, 1 defect position): 2.5 min on 16 vCPUs (AMD EPYC).", "r²SCAN+rVV10 relaxation in a fixed cell, 9 runs (9 k-points): from 45 s (59 atoms, 15 steps) to 2.5 min (59 atoms, 38 steps) on 16 vCPUs (AMD EPYC), summing to 12 min.", "r²SCAN+rVV10 single point, 17 runs: from 16 s to 3.4 min (both of those: 59 atoms, 9 k-points, spin-polarised) on 16 vCPUs (AMD EPYC), summing to 14 min.", "r²SCAN+rVV10 single point, 2 runs: 9 s (15 atoms, 108 k-points) and 47 s (59 atoms, 9 k-points) on 4 vCPUs (AMD EPYC).", "r²SCAN+rVV10 single point (59 atoms, 9 k-points, spin-polarised): 2.9 min on 16 vCPUs (AMD EPYC).", "Together these used 8.5 vCPU-hours.", "Its runs, timed or not, include those on the perfect crystal, but not any shared ones behind its element's energy."]}}